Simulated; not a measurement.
{"material": "amorphous SiO₂/largely crystalline HfO₂ with an oxide layer of 75% Tb and 25% Y", "family": "dipole layers between amorphous silica and largely crystalline hafnia", "design": {"dopant": "Tb", "codopant": "Y", "share": 25}, "added_cations_1e14_per_cm2": {"Tb": 5.44, "Y": 1.81}, "method": "Learned potentials made this structure. NEP89 quenched the two films, and PET-MAD relaxed them, and then, with every mass set to 25 u, melted the middle of the stack at 5000 K, held it at 3200 K for 4.5 ps, cooled it to 1400 K in 9 ps and then to 100 K, and relaxed it. r²SCAN in our DFT code at 500 eV (PAW, Γ point, dipole correction) then relaxed it for up to 12 steps, towards 0.12 eV/Å. Atoms tagged 0 stayed where the potentials put them, and those tagged 2 moved as one body. The undoped stacks' and crystalline oxides' values were calculated beforehand in our DFT code, with the same PAW files. A threshold shift is the vacuum step of a blank, which is the same stack with a layer of HfO₂, less this stack's. The learned potential is poor for open 4f shells, so it melted Y in place of Tb, and only the DFT relaxation tells the two apart. There Tb is trivalent, with its 4f electrons held in the core, so their levels are left out of the gap.", "check_against_measurements": "This method missed its check: for six elements, differences between mean shifts were 0.32 V off, where 0.25 was allowed and predicting no change gives 0.44. That supports a large change's direction, and not its size. The other quantities are unchecked. No measured shift was compared for Tb. Measured with Y alone, in other stacks: −0.14 V for 0.1 nm of its oxide, and −0.22 V for 0.7 nm (Zheng et al., IEEE Transactions on Electron Devices, 2022).", "limits": "There is no silicon channel, gate metal or fixed charge, and the layer was put at the interface by hand. The potentials have no explicit long-range electrostatics. PET-MAD's energies favour large dipoles more than r²SCAN's do, so it probably exaggerates differences between layers. The slab's free faces can set its gap. The melt's height is fixed by an assumed volume for each oxide, which the added thickness mostly repeats.", "note": "This is one small glass. Its step scatters from glass to glass by 0.6 to 1.2 V, depending on the layer, so only the mean of many is a prediction. A state's shares are as our DFT code divides it among the atoms, and another division would give other shares.", "caution": "Some of these results are doubtful; see the notes after them.", "zero_of_the_shifts": "The blank only adds HfO₂ to HfO₂, which should shift nothing, yet its vacuum step lies 0.26 ± 0.05 V from that of the stack with no layer, for an unknown cause. So the zero of these shifts is unsure by about that much, and those from the blank were mostly more negative than the measured ones.", "threshold_shift_of_all_cells_V": {"mean": -0.45, "standard_error": 0.07, "cells": 126, "mean_from_the_stack_with_no_layer": -0.193}, "r2SCAN": {"vacuum_step_hafnia_less_silica_eV": -0.204, "slab_gap_eV": 3.881, "highest_filled_state_shares": {"O": 0.95, "Si": 0.0, "Hf": 0.04, "Tb": 0.0, "Y": 0.0}, "lowest_empty_state_shares": {"O": 0.62, "Si": 0.23, "Hf": 0.02, "Tb": 0.09, "Y": 0.03}, "threshold_shift_V": -1.289, "largest_force_left_eV_per_angstrom": 0.131, "dopants": {"Tb": {"effective_coordination_number": 5.16, "oxygen_bond_angstrom": 2.278, "share_of_its_oxygens_on_Si": 0.32, "share_of_its_oxygens_on_Hf": 0.64}, "Y": {"effective_coordination_number": 5.4, "oxygen_bond_angstrom": 2.252, "share_of_its_oxygens_on_Si": 0.5, "share_of_its_oxygens_on_Hf": 0.2}}, "Si_O_Si_bridges": 43, "oxygens_on_one_Si": 10, "O_O_bonds": 0}, "HSE06_on_that_structure": {"vacuum_step_hafnia_less_silica_eV": -0.296, "slab_gap_eV": 4.91}, "structure_from_the_learned_potentials": {"cell_angstrom": [10.5, 10.5, 29.0], "elements": "O Si Si O O Si Si O O Si O O Si O O O O O Si O O O O O O O O O Si O O Si O O O Si Si O O O Si O O O Si O O Si O O Si Si Si O Si O O O O Si O O Si Si Si O Si Si O O O O Hf Hf O Hf Hf O O O Hf Hf O O O O O O O O O O Hf O O O Hf Hf Hf O O O O O O Hf O Hf O O O O O O O O O Hf Hf Hf O O O Hf O O O Hf O O Hf Hf Hf O O Hf O O Hf O O Hf O Hf Tb O Tb Tb O O Y Y O O Tb O O O O O O O Tb Tb", "tags": "10001011111010010011000010101010111011110000100001011100011010100010011012111211221212221212222112122111222112121122222121111112121121222211112211111111111111111111", "positions_angstrom": [[0.023, 10.458, 10.041], [2.773, 7.508, 6.076], [5.548, 6.995, 6.88], [3.584, 1.217, 7.821], [2.434, 1.573, 10.245], [3.217, 6.475, 8.586], [10.397, 4.728, 10.51], [2.206, 3.038, 12.716], [4.424, 10.429, 10.155], [7.725, 0.242, 11.393], [8.333, 2.498, 9.203], [2.497, 7.604, 7.675], [1.602, 2.235, 11.462], [8.548, 8.969, 5.918], [0.393, 4.509, 6.654], [1.024, 8.651, 11.815], [6.854, 7.806, 7.392], [10.115, 5.268, 9.017], [3.799, 1.266, 9.44], [9.045, 9.988, 12.042], [9.142, 8.653, 8.488], [6.147, 5.694, 6.118], [2.276, 0.732, 5.688], [8.913, 0.657, 7.455], [0.738, 3.366, 10.634], [10.33, 0.14, 5.31], [0.805, 0.962, 12.183], [8.212, 4.478, 7.362], [0.129, 10.112, 11.627], [4.796, 1.503, 5.538], [8.997, 4.251, 11.244], [2.027, 4.667, 6.608], [2.816, 6.954, 10.122], [9.403, 8.601, 16.15], [4.823, 2.441, 9.822], [0.05, 9.358, 8.908], [5.316, 3.948, 9.623], [4.434, 1.158, 12.579], [6.408, 10.028, 12.033], [4.078, 9.067, 12.507], [6.69, 4.342, 6.819], [7.545, 0.778, 5.194], [4.416, 7.71, 5.924], [2.776, 3.269, 6.198], [7.437, 4.883, 16.624], [5.593, 3.934, 7.961], [2.401, 5.958, 5.64], [9.656, 5.201, 7.47], [9.346, 6.672, 6.859], [7.818, 1.868, 11.694], [8.824, 0.057, 5.923], [4.467, 5.518, 12.143], [1.353, 7.351, 10.705], [0.663, 7.987, 9.45], [1.202, 10.078, 6.016], [2.55, 5.073, 8.096], [4.798, 6.534, 8.24], [0.596, 6.005, 11.261], [4.395, 4.984, 10.491], [6.364, 1.635, 5.951], [6.704, 4.069, 10.466], [6.475, 1.238, 7.534], [7.979, 3.117, 10.651], [3.366, 1.736, 6.305], [7.773, 1.135, 8.517], [0.888, 9.844, 7.606], [4.739, 10.335, 11.773], [8.456, 7.984, 7.184], [6.737, 3.186, 5.706], [5.089, 4.246, 12.985], [7.557, 0.128, 9.773], [1.851, 8.677, 5.422], [4.86, 2.47, 19.719], [4.777, 2.091, 23.38], [1.168, 6.778, 15.151], [8.216, 3.607, 19.656], [1.242, 8.863, 19.653], [3.026, 0.942, 23.804], [3.0, 2.136, 18.859], [3.655, 7.381, 19.312], [3.024, 10.008, 22.276], [6.529, 10.007, 22.275], [3.984, 7.839, 15.118], [4.776, 3.344, 21.798], [9.159, 1.154, 16.149], [6.528, 8.634, 23.745], [10.027, 8.633, 23.756], [8.287, 8.596, 21.793], [6.907, 2.025, 19.797], [3.024, 6.195, 23.805], [4.958, 3.675, 18.197], [4.776, 0.619, 21.989], [10.024, 4.753, 22.281], [8.276, 5.872, 21.985], [6.527, 0.942, 23.803], [2.932, 9.912, 20.066], [1.309, 5.177, 19.503], [4.776, 7.341, 23.377], [10.141, 2.737, 16.953], [1.268, 8.595, 21.793], [8.279, 3.346, 21.796], [10.052, 9.868, 20.083], [5.04, 0.714, 18.612], [6.219, 5.782, 17.201], [1.275, 0.623, 21.988], [3.023, 4.755, 22.283], [4.775, 5.869, 21.99], [3.122, 0.549, 17.621], [4.102, 1.704, 16.223], [6.528, 3.383, 23.751], [1.434, 9.498, 17.686], [8.278, 0.622, 21.985], [6.398, 9.652, 15.637], [6.558, 9.923, 20.281], [1.275, 3.344, 21.801], [3.022, 8.635, 23.745], [6.526, 6.194, 23.804], [8.278, 2.089, 23.378], [6.526, 4.756, 22.28], [5.0, 5.822, 18.93], [4.777, 8.594, 21.793], [10.376, 3.869, 15.428], [3.161, 4.742, 20.156], [8.26, 0.369, 19.652], [7.486, 7.142, 14.642], [9.36, 2.019, 19.025], [6.467, 4.714, 20.1], [8.278, 7.341, 23.376], [9.944, 4.688, 20.139], [10.022, 3.381, 23.754], [0.125, 10.212, 16.16], [9.609, 6.8, 15.216], [1.273, 7.342, 23.377], [1.182, 9.713, 14.649], [10.023, 6.19, 23.805], [10.026, 10.003, 22.278], [10.026, 0.938, 23.806], [1.274, 5.87, 21.989], [4.857, 9.055, 19.462], [7.114, 4.222, 15.196], [1.274, 1.458, 16.802], [3.078, 3.593, 17.21], [3.026, 3.384, 23.756], [1.275, 2.088, 23.383], [2.806, 7.53, 16.969], [5.69, 6.597, 12.413], [1.222, 4.744, 13.983], [7.329, 5.309, 13.352], [9.536, 5.727, 13.575], [2.812, 3.974, 15.287], [5.754, 8.371, 13.944], [2.424, 8.146, 13.724], [8.063, 3.687, 17.579], [1.146, 3.998, 17.942], [6.572, 0.881, 16.75], [3.392, 5.544, 17.562], [7.755, 10.056, 17.963], [8.676, 5.993, 16.754], [0.983, 7.035, 18.914], [6.131, 7.601, 18.874], [4.083, 9.255, 17.526], [3.022, 6.051, 12.717], [4.008, 2.661, 14.003], [7.279, 8.044, 16.977]]}, "structure_after_r2SCAN": {"cell_angstrom": [10.5, 10.5, 29.0], "elements": "O Si Si O O Si Si O O Si O O Si O O O O O Si O O O O O O O O O Si O O Si O O O Si Si O O O Si O O O Si O O Si O O Si Si Si O Si O O O O Si O O Si Si Si O Si Si O O O O Hf Hf O Hf Hf O O O Hf Hf O O O O O O O O O O Hf O O O Hf Hf Hf O O O O O O Hf O Hf O O O O O O O O O Hf Hf Hf O O O Hf O O O Hf O O Hf Hf Hf O O Hf O O Hf O O Hf O Hf Tb O Tb Tb O O Y Y O O Tb O O O O O O O Tb Tb", "tags": "10001011111010010011000010101010111011110000100001011100011010100010011012111211221212221212222112122111222112121122222121111112121121222211112211111111111111111111", "positions_angstrom": [[0.065, 10.457, 10.037], [2.773, 7.508, 6.076], [5.548, 6.995, 6.88], [3.584, 1.217, 7.821], [2.49, 1.529, 10.205], [3.217, 6.475, 8.586], [10.466, 4.723, 10.5], [2.406, 2.989, 12.638], [4.515, 10.368, 10.038], [7.809, 0.24, 11.375], [8.388, 2.482, 9.182], [2.497, 7.604, 7.675], [1.701, 2.221, 11.428], [8.548, 8.969, 5.918], [0.393, 4.509, 6.654], [1.105, 8.658, 11.772], [6.854, 7.806, 7.392], [10.115, 5.268, 9.017], [3.865, 1.234, 9.422], [9.121, 9.991, 12.031], [9.142, 8.653, 8.488], [6.147, 5.694, 6.118], [2.276, 0.732, 5.688], [8.913, 0.657, 7.455], [0.826, 3.373, 10.63], [10.33, 0.14, 5.31], [0.856, 0.991, 12.15], [8.212, 4.478, 7.362], [0.21, 10.116, 11.628], [4.796, 1.503, 5.538], [9.066, 4.235, 11.232], [2.027, 4.667, 6.608], [2.844, 6.969, 10.11], [9.827, 8.42, 16.025], [4.897, 2.402, 9.82], [0.05, 9.358, 8.908], [5.368, 3.918, 9.617], [4.426, 1.008, 12.453], [6.5, 10.007, 11.982], [4.252, 8.889, 12.319], [6.69, 4.342, 6.819], [7.545, 0.778, 5.194], [4.416, 7.71, 5.924], [2.776, 3.269, 6.198], [7.598, 4.822, 16.527], [5.593, 3.934, 7.961], [2.401, 5.958, 5.64], [9.656, 5.201, 7.47], [9.346, 6.672, 6.859], [7.884, 1.864, 11.674], [8.824, 0.057, 5.923], [4.669, 5.458, 12.113], [1.377, 7.369, 10.67], [0.661, 7.973, 9.419], [1.202, 10.078, 6.016], [2.55, 5.073, 8.096], [4.798, 6.534, 8.24], [0.675, 6.001, 11.219], [4.467, 4.967, 10.466], [6.364, 1.635, 5.951], [6.781, 4.06, 10.403], [6.475, 1.238, 7.534], [8.042, 3.109, 10.628], [3.366, 1.736, 6.305], [7.773, 1.135, 8.517], [0.888, 9.844, 7.606], [4.829, 10.214, 11.653], [8.456, 7.984, 7.184], [6.737, 3.186, 5.706], [5.296, 4.164, 12.897], [7.602, 0.12, 9.76], [1.851, 8.677, 5.422], [5.29, 2.367, 19.574], [5.233, 2.052, 23.16], [1.541, 6.73, 15.102], [8.631, 3.611, 19.458], [1.655, 8.783, 19.463], [3.482, 0.904, 23.584], [3.412, 2.026, 18.757], [3.998, 7.335, 19.179], [3.48, 9.97, 22.057], [6.985, 9.968, 22.055], [4.259, 7.821, 14.953], [5.232, 3.305, 21.578], [9.627, 1.18, 15.863], [6.984, 8.596, 23.525], [10.483, 8.594, 23.536], [8.743, 8.557, 21.573], [7.349, 1.984, 19.626], [3.48, 6.156, 23.585], [5.322, 3.567, 18.056], [5.232, 0.581, 21.769], [10.48, 4.715, 22.061], [8.732, 5.833, 21.765], [6.983, 0.903, 23.583], [3.35, 9.876, 19.821], [1.781, 5.14, 19.29], [5.232, 7.303, 23.157], [10.514, 2.702, 16.839], [1.724, 8.557, 21.573], [8.735, 3.307, 21.576], [10.494, 9.847, 19.86], [5.46, 0.624, 18.439], [6.292, 5.661, 16.982], [1.731, 0.584, 21.768], [3.479, 4.716, 22.063], [5.231, 5.83, 21.77], [3.481, 0.426, 17.531], [4.476, 1.624, 16.099], [6.984, 3.345, 23.531], [1.841, 9.429, 17.494], [8.734, 0.584, 21.765], [6.72, 9.694, 15.415], [7.025, 9.86, 20.051], [1.731, 3.306, 21.581], [3.478, 8.596, 23.525], [6.982, 6.155, 23.584], [8.734, 2.051, 23.159], [6.982, 4.717, 22.06], [5.325, 5.738, 18.812], [5.233, 8.555, 21.573], [10.625, 4.287, 15.601], [3.626, 4.677, 19.986], [8.688, 0.34, 19.423], [7.711, 7.072, 14.58], [9.78, 2.021, 18.739], [6.905, 4.694, 19.886], [8.734, 7.303, 23.156], [10.383, 4.66, 19.915], [10.478, 3.343, 23.535], [0.442, 10.133, 16.009], [10.0, 6.473, 15.305], [1.729, 7.304, 23.158], [1.453, 9.734, 14.457], [10.479, 6.151, 23.586], [10.482, 9.965, 22.059], [10.482, 0.9, 23.586], [1.73, 5.832, 21.77], [5.291, 8.979, 19.282], [7.4, 4.165, 15.065], [1.664, 1.408, 16.666], [3.426, 3.441, 17.114], [3.482, 3.346, 23.536], [1.731, 2.05, 23.163], [3.154, 7.442, 16.842], [5.896, 6.529, 12.322], [1.566, 4.736, 13.886], [7.609, 5.316, 13.27], [9.85, 5.723, 13.506], [3.053, 3.838, 15.201], [6.016, 8.334, 13.823], [2.649, 8.103, 13.629], [8.269, 3.594, 17.413], [1.531, 3.804, 17.877], [6.851, 0.939, 16.575], [3.565, 5.411, 17.547], [8.201, 10.105, 17.699], [8.757, 5.986, 16.802], [1.348, 6.981, 18.685], [6.499, 7.503, 18.699], [4.496, 9.168, 17.352], [3.224, 5.962, 12.7], [4.261, 2.544, 13.916], [7.633, 8.062, 16.766]]}, "notes_on_the_results": {"known_limit": "Where our DFT code holds a lanthanide's 4f shell in the core, it uses pslibrary's PAW files with an added f projector. That projector was set by agreement with VASP, so a repeat in VASP isn't wholly independent. "}, "run_times": ["melt and quench of 2 cells with the learned potential PET-MAD, 64 runs (164 atoms): 2,499 to 4,549 s each on 4 vCPUs (AMD EPYC, Intel Xeon).", "r²SCAN relaxation in our DFT code, 127 runs (164 atoms): 147 to 1,082 s each on 16 vCPUs (AMD EPYC, Intel Xeon).", "HSE06 single point in our DFT code, 4 runs (164 atoms): 562 to 1,181 s each on 16 vCPUs (AMD EPYC, Intel Xeon)."]}